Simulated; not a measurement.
{"formula": "CsRb2AgF6", "space_group": "P2_1/c", "property": "magnetic ordering temperature, exchange couplings and magnons", "method": {"name": "r²SCAN fit to collinear orders' energies, with a classical Monte Carlo", "program": "The DFT code and UppASD 6.0.2", "known_error": "Our tests had too few crystals with such spins to give its error."}, "notes": ["The couplings are from the energies of collinear orders, with the relaxed crystal held. 15 runs were made, in cells of up to 40 atoms. The k-meshes have 12 to 24 points.", "The Curie–Weiss temperature is much rougher than an ordering temperature, and can have the wrong sign where couplings compete.", "With the same couplings, quantum spins S would have mean-field and Curie–Weiss temperatures (S + 1)/S times as large as these classical ones.", "The remaining notes are on the crystal's structure and ground state.", "r²SCAN can choose the wrong magnetic order, or give one to a crystal that really has none."], "caution": "Some of these results are doubtful; see the notes after them.", "structure": {"cell": {"a": 6.493, "b": 6.951, "c": 11.155, "beta": 124.35}, "sites": [["Cs", "2a", 0, 0, 0], ["Rb", "4e", 0.2234, 0.05, 0.7406], ["Ag", "2d", 0.5, 0, 0.5], ["F", "4e", 0.2001, 0.1628, 0.4628], ["F", "4e", 0.2629, 0.74, 0.9144], ["F", "4e", 0.4116, 0.0764, 0.2957]], "relaxed_in": "r²SCAN", "starting_structure": "a calculated one from the Alexandria database"}, "values": {"neel_temperature_K": null}, "ground_state": {"method": "r²SCAN", "program": "dft", "energy_above_hull_meV_per_atom": 15, "magnetic_order": "antiferromagnetic"}, "notes_on_the_results": {"notes": ["The fit is too poor for any of the figures below to be given as a value. Such a misfit comes from couplings of more than two spins, from orbitals that are filled differently in different orders, or from longer couplings than could be fitted.", "They are fitted to E = −Σ J e·e over pairs of unit vectors, so a positive J favours parallel spins. There are 5 couplings, out to 9.2 Å, which take in those of longer bonds. Of the couplings, 4 are too small to tell from none, and taken as none. The fit misses the energies by 0.56 meV per spin, where those energies span 2.0 meV per spin. The spins are Ag 2.0 μB, by the orders' net moments. Divalent silver is like divalent copper, for which KCuF₃ came out over four times too warm, and it has hardly been tested here.", "The chief couplings in meV, each with the first atom's number of such neighbours and how their spins lie: Ag–Ag −0.59 (2 at 9.21 Å, opposed).", "All of one atom's couplings add up to: Ag +1.17 meV. In such a sum each counts as positive where it favours this order. In the model, parallel spins lie 1.2 meV per spin above this order, with the structure held.", "In the model this order is stable against every small turn, so no spiral, canting or other order lies lower.", "In a classical Monte Carlo (UppASD) it orders at 0.12 K, against 4.5 K in mean field. Its couplings of over a twentieth of the strongest join the spins only into chains. The Monte Carlo's figure then rests on what little holds the order together, and on the shape of the sample that was simulated, so it isn't given as a value. Whether and where the real crystal orders would also depend on quantum fluctuations and on the anisotropy, which is left out. The Curie–Weiss temperature is −4.5 K for these classical spins.", "Magnons, by UppASD's linear spin-wave theory without anisotropy: their band is 1.2 meV wide, and long waves travel at 1.6 km/s in the fastest direction. The long waves' speed in the slowest direction couldn't be settled. But the long waves depend too much on distant couplings for that to be given as a value.", "The remaining notes are on the crystal's structure and ground state.", "Without a U, the gap in r²SCAN of a compound with moments on an open d shell can be several times too narrow."]}, "run_times": {"this_property": ["r²SCAN single point, 14 runs (spin-polarised): from 7 s (40 atoms, 12 k-points) to 26 s (40 atoms, 18 k-points) on 16 vCPUs, summing to 4.0 min.", "r²SCAN single point (20 atoms, 24 k-points, spin-polarised): 28 s on 4 vCPUs (Intel Xeon).", "UppASD, classical Heisenberg Monte Carlo temperature scan with the model's ground state and spin waves (4 spins and 4 couplings per cell, supercells of some thousands of spins): 27 s on 16 vCPUs (AMD EPYC).", "Together these used 73 vCPU-minutes."]}}